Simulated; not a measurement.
{"formula": "K2MnIn2O6", "space_group": "C2/m", "property": "refractive index and optical absorption", "method": {"name": "r²SCAN+U by independent particles, moved to HSE06's gap, without excitons, local fields, phonons or spin–orbit coupling", "program": "dft", "known_error": "We have no test on magnets, and in our tests on 54 other crystals with direct gaps over 1.2 eV, it missed the refractive index measured below the gap by 3% on average."}, "notes": ["In a magnet one shift for all transitions is crude, and those within an ion's own shell, which colour many such crystals, are missing.", "Spin–orbit coupling, which is left out, may change the gap and this spectrum.", "The onsets share the error of HSE06's gap. In our tests on 44 magnetic insulators of 3d metals, HSE06 missed the measured gap, mostly an edge of absorption, by 0.7 eV on average, and was usually too wide.", "The remaining notes are on the crystal's structure and ground state.", "In our tests on oxides, the gap in r²SCAN with a U missed measured ones by 0.5 eV on average, and was about as often too wide as too narrow.", "r²SCAN+U can choose the wrong magnetic order, or give one to a crystal that really has none."], "values": {"refractive_index_at_long_wavelengths": 1.95, "electronic_permittivity": 3.79, "refractive_index_at_589_nm": 2.01, "refractive_index_at_589_nm_by_polarisation": {"perpendicular to the ab plane": 1.89, "along a": 2.07, "along b": 2.08}, "birefringence_at_long_wavelengths": 0.164, "birefringence_at_589_nm": 0.194, "abbe_number": 19, "onset_of_direct_absorption_at_1_per_μm_eV": 3.97, "onset_above_band_gap_eV": 0.17, "onset_of_direct_absorption_at_10_per_μm_eV": 4.21, "direct_absorption_at_589_nm_per_μm": 0, "efficiency_of_an_ideal_solar_cell_0.5_μm_thick_by_direct_absorption_percent": 0.0}, "structure": {"cell": {"a": 5.483, "b": 9.397, "c": 6.471, "beta": 106.35}, "sites": [["K", "4g", 0, 0.1679, 0], ["Mn", "2c", 0, 0, 0.5], ["In", "4h", 0, 0.3348, 0.5], ["O", "4i", 0.2407, 0, 0.3298], ["O", "8j", 0.2065, 0.1516, 0.6712]], "relaxed_in": "r²SCAN+U (U = 1.7 eV on Mn)", "starting_structure": "a calculated one from the Alexandria database"}, "ground_state": {"method": "r²SCAN+U", "program": "dft", "energy_above_hull_meV_per_atom": 25, "magnetic_order": "antiferromagnetic"}, "notes_on_the_results": {"notes": ["Every transition is moved up by 1.15 eV, which makes the least direct gap 3.92 eV, as in HSE06. The band gap in HSE06 is 3.80 eV, and without phonons nothing is absorbed between the two.", "The transition across r²SCAN+U's least direct gap is forbidden or nearly so: its Kane energy 2|p|²/m is under 0.01 eV. The first transition at that point whose mean Kane energy is 1 eV or more lies 1.08 eV higher.", "The polarisations' onsets lie close together: their spread, from where one reaches 1 per μm to where all do, is 0.07 eV.", "Up to 11 eV, the mean ε₂, smoothed by 0.1 eV, has peaks of 3.3 at 4.9 eV, 4.3 at 6.0 eV, 2.9 at 7.7 eV and 2.3 at 9.5 eV."]}, "run_times": {"this_property": ["HSE06 single point with band energies (22 atoms, 24 k-points, bands at 7 k-points, spin-polarised): 48 s on 16 vCPUs (Intel Xeon).", "r²SCAN+U single point with independent-particle optics (22 atoms, 120 k-points, 173 bands, k·p interpolation between the k-points, spin-polarised): 91 s on 16 vCPUs (Intel Xeon).", "r²SCAN+U single point with independent-particle optics (22 atoms, 120 k-points, 1 k-point for the optics, 46 empty bands, spin-polarised): 50 s on 16 vCPUs (Intel Xeon).", "Together these used 50 vCPU-minutes."]}}